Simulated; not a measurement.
{"formula": "La4AlSbN", "space_group": "Cmcm", "property": "magnetic ground state among collinear orders", "method": {"name": "r²SCAN+rVV10", "program": "dft", "known_error": "On metals with no moment on V to Ni or in an f shell in our tests, it told rightly whether a magnet has a net moment or is an antiferromagnet in 4 of 7, gave moments to 7 of 18 that have no magnetic order, and made weak magnets' moments several times too large. Its competing phases and elements may have used any of our builds. Put on one zero, their energies agreed within 0.13 meV per atom in nine of ten, but about one magnetic run in fifty ended in another state."}, "notes": ["The moments are spins alone, and a site's is that within a sphere whose radius is about 0.4 of its atom's shortest bond.", "A label such as La2 counts that element's sites, in the structure's order.", "The values with spin–orbit coupling rest on a further run, with no atom moved and the spins started along c. All the others leave it out.", "The polarisation is averaged over about 0.1 eV."], "caution": "Some of these results are doubtful; see the notes after them.", "values": {"magnetic_order": "ferromagnetic", "kind_of_order_is_decided_in_this_method": false, "net_moment_μB_per_formula_unit": 0.6, "magnetisation_T": 0.035, "site_moments_μB": {"La2": 0.12}, "spin_polarisation_at_fermi_level_percent": 11, "with_spin_orbit": {"net_spin_moment_μB_per_formula_unit": 0.71}, "without_it_on_the_same_k_points": {"net_spin_moment_μB_per_formula_unit": 0.69}, "list_of_orders": [{"order": "parallel spins", "energy_meV_per_magnetic_atom": 0}, {"order": "no moments", "energy_meV_per_magnetic_atom": 2.5}]}, "structure": {"cell": {"a": 6.984, "b": 16.699, "c": 7.002}, "sites": [["La", "4c", 0, 0.0815, 0.25], ["La", "4c", 0, 0.4148, 0.25], ["La", "8d", 0.25, 0.25, 0], ["Al", "4c", 0, 0.8859, 0.25], ["Sb", "4c", 0, 0.6091, 0.25], ["N", "4c", 0, 0.2366, 0.25]], "relaxed_in": "r²SCAN+rVV10", "starting_structure": "a calculated one from the Alexandria database"}, "ground_state": {"method": "r²SCAN+rVV10", "program": "dft", "energy_above_hull_meV_per_atom": 100}, "notes_on_the_results": {"notes": ["By their coarse meshes of k-points, the list's energies can be several meV off.", "Started from a learned potential's guess instead, DFT relaxes the crystal into another form, with space group Cmcm and 29.37 Å³ per atom, which is 8 meV per atom lower, and which the energy above the hull doesn't count. That form is ferromagnetic, with moments of up to 0.10 μB within atomic spheres.", "The magnetic order is undecided, since a rougher run with opposed spins, which are slight within the atomic spheres, ended near or below parallel spins and wasn't followed up. The values are for the lowest of the other states. DFT often gives a metal weak moments that the real one lacks, so this one's may not be real.", "No state is clearly lower than this one, of those found from seven collinear starts. The list's distances and energies, per magnetic atom, are from rougher runs with fewer k-points, on the structure relaxed from parallel spins. With the full k-points, and relaxed only where that promised a gain, the best other state lies 4.9 meV per magnetic atom higher. Most of the moment lies outside the spheres of the atoms that count as magnetic, so these energies aren't couplings between those atoms' spins. One rougher run, whose opposed spins are slight within the atomic spheres, ended 1.5 meV per magnetic atom above parallel spins, and isn't counted among the other states. So parallel spins may lead by less or not at all. The atoms that count as magnetic here are 1/4 of the La."]}}